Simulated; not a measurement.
{"formula": "Y3Fe2Sn4", "space_group": "P-1", "property": "plasma frequency and Fermi velocity", "method": {"name": "r²SCAN", "program": "The DFT code and BoltzTraP2 26.3.1", "known_error": "In our tests on 28 metals, its plasma frequencies missed the measured ones by 13% in the median and were mostly too high, most of all in the magnets Fe and FeSn, at 1.7 and 2.6 times the measured."}, "notes": ["BoltzTraP2 interpolated the bands from 781 irreducible k-points. The sums over the Fermi surface are at 300 K, without spin–orbit coupling. The plasma frequency is Drude's, unscreened. All electrons are taken to have one mean free path λ, which isn't calculated. Correlations that make electrons heavier are left out.", "These are the figures of the magnetic order that is given, and can change much with that order.", "The remaining notes are on the crystal's structure and ground state.", "r²SCAN puts the magnetic metals Cr, Fe and Co too low in energy beside many of their compounds, so one that has been made can seem unstable, most of all where that element is among its competing phases.", "r²SCAN can give a metal moments that are too large, or that the real one lacks, and can choose the wrong order."], "caution": "The crystal's structure or ground state is in some doubt; see the notes after the results.", "structure": {"cell": {"a": 4.399, "b": 6.209, "c": 8.617, "alpha": 105.56, "beta": 90.43, "gamma": 109.62}, "sites": [["Y", "1a", 0, 0, 0], ["Y", "2i", 0.3657, 0.7456, 0.3079], ["Fe", "2i", 0.3417, 0.5858, 0.601], ["Sn", "2i", 0.0533, 0.161, 0.3846], ["Sn", "2i", 0.3012, 0.5934, 0.9147]], "relaxed_in": "r²SCAN", "starting_structure": "a guess, made by putting other elements into a structure that a learned potential had relaxed, and scaling its cell"}, "values": {"plasma_frequency_eV": 1.72, "rms_fermi_velocity_1e5_m_per_s": 2.7, "resistivity_times_mean_free_path_1e-16_ohm_m2": 47.0, "lowest_plasma_frequency_eV": 1.52, "highest_plasma_frequency_eV": 1.96, "resistivity_times_mean_free_path_along_best_axis_1e-16_ohm_m2": 38.2, "resistivity_times_mean_free_path_along_worst_axis_1e-16_ohm_m2": 56.5}, "ground_state": {"method": "r²SCAN", "program": "dft", "energy_above_hull_meV_per_atom": 85, "magnetic_order": "antiferromagnetic"}, "notes_on_the_results": {"notes": ["The plasma frequency is 1.96 eV at 21° from [110], 1.66 at 13° from [1−1−1] and 1.52 at 25° from [101], with a root mean square of 1.72. On their own k-mesh, these sums have 0.37 states per eV and atom at the Fermi level.", "The resistivity times λ is 38.2 × 10⁻¹⁶ Ω m² at 21° from [110], 50.3 at 9° from [1−1−1] and 56.5 at 28° from [101], with a harmonic mean of 47.0.", "The remaining notes are on the crystal's structure and ground state.", "The crystal's relaxation began in space group C2/m with 9 atoms in the primitive cell, and didn't keep that symmetry.", "Against the structure on which the magnetic orders were first compared, the lowest one's relaxation strains the crystal by up to 2.7% and shifts atoms by up to 0.25 Å."]}, "run_times": {"this_property": ["r²SCAN single point with band energies, 6 runs (18 atoms, 240 k-points, spin-polarised): from 96 s (bands at 114 k-points) to 3.0 min (bands at 320 k-points) on 16 vCPUs, summing to 15 min.", "BoltzTraP2, band interpolation and Boltzmann transport, 3 runs (18 atoms): from 4 s (14 bands, 114 irreducible k-points) to 6 s (12 bands, 781 irreducible k-points) on 4 vCPUs (AMD EPYC), summing to 15 s.", "Together these used 4.0 vCPU-hours."]}}